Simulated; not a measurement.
{"formula": "BaGa2Se2S2", "space_group": "Cccm", "property": "Seebeck coefficient against doping and temperature", "of": {"carriers": "electrons"}, "method": {"name": "Boltzmann equation at a constant relaxation time, on HSE06's bands with spin–orbit coupling, as our own script fitted them to its levels and r²SCAN's", "program": "The DFT code and BoltzTraP2 26.3.1", "known_error": "In our only tests with gaps over 1 eV in r²SCAN, on three oxides and TiCoSb, whose gaps reach 2.2 eV, it fell short of all 14 measured coefficients, typically by a third. Our checks add no k-points between the lines that a note describes, so a value can occasionally be off by several times what they show, above all where many bands cross near an edge, as in a supercell."}, "notes": ["Each mass is that of one parabolic band with as many electrons and the same conductivity or Seebeck coefficient.", "The values without an axis are for grains of all orientations side by side.", "While one sign of carrier conducts, the coefficient depends on how the relaxation time changes with energy, and not on its length. The second set of values has scattering in proportion to the density of states, which in doped crystals missed measurements by more, nearly always falling short, and sometimes had the wrong sign.", "Doping only moves the Fermi level in the static crystal's bands, which is crude at 10²¹ per cm³. Phonon drag and polarons are left out, and whether the crystal can be so doped or so heated isn't calculated.", "The remaining notes are on the crystal's structure and ground state.", "The gap in r²SCAN+rVV10 is typically 20 to 30% too narrow, by our tests."], "structure": {"cell": {"a": 6.145, "b": 11.006, "c": 11.214}, "sites": [["Ba", "4a", 0, 0, 0.25], ["Ga", "8l", 0.0077, 0.2567, 0], ["Se", "8l", 0.2431, 0.9156, 0], ["S", "8k", 0.25, 0.25, 0.1556]], "relaxed_in": "r²SCAN+rVV10", "starting_structure": "a calculated one, made by putting other elements into a structure from the Materials Project or the Crystallography Open Database and relaxing it with the learned potential PET-OMat"}, "values": {"net_doping_per_cm3": [1e+18, 1e+19, 1e+20, 1e+21], "seebeck_coefficient_microvolt_per_K": {"300 K": [-380, -191, -61, -24], "600 K": [-477, -283, -125, -51], "900 K": [-547, -352, -181, -76]}, "seebeck_coefficient_with_scattering_by_density_of_states_microvolt_per_K": {"300 K": [-334, -149, -30, 26], "600 K": [-418, -224, -59, 24], "900 K": [-469, -273, -93, 16]}, "seebeck_coefficient_by_axis_microvolt_per_K": {"a": {"300 K": [-379, -190, -63, -20], "600 K": [-478, -285, -130, -46], "900 K": [-552, -356, -186, -73]}, "b": {"300 K": [-381, -193, -61, -33], "600 K": [-477, -283, -123, -63], "900 K": [-547, -352, -181, -86]}, "c": {"300 K": [-379, -190, -59, -18], "600 K": [-474, -280, -121, -43], "900 K": [-542, -346, -174, -65]}}, "conductivity_over_relaxation_time_1e18_per_ohm_m_s": {"300 K": [0.067, 0.66, 6.0, 39], "600 K": [0.063, 0.62, 5.8, 36], "900 K": [0.058, 0.57, 5.3, 34]}, "conductivity_over_relaxation_time_by_axis_1e18_per_ohm_m_s": {"a": {"300 K": [0.072, 0.71, 6.4, 46], "600 K": [0.068, 0.67, 6.3, 42], "900 K": [0.063, 0.63, 5.9, 38]}, "b": {"300 K": [0.073, 0.73, 6.8, 42], "600 K": [0.07, 0.69, 6.5, 41], "900 K": [0.064, 0.64, 5.9, 38]}, "c": {"300 K": [0.055, 0.54, 4.8, 28], "600 K": [0.051, 0.51, 4.6, 26], "900 K": [0.046, 0.46, 4.2, 24]}}, "fermi_level_above_the_conduction_band_bottom_eV": {"300 K": [-0.05, 0.02, 0.18, 0.49], "600 K": [-0.15, -0.03, 0.16, 0.47], "900 K": [-0.29, -0.11, 0.12, 0.45]}, "conductivity_mass_in_electron_masses": {"300 K": [0.42, 0.43, 0.47, 0.73], "600 K": [0.45, 0.45, 0.49, 0.77], "900 K": [0.49, 0.49, 0.53, 0.84]}, "seebeck_mass_in_electron_masses": {"300 K": [0.41, 0.41, 0.45, 0.81], "600 K": [0.44, 0.44, 0.51, 0.87], "900 K": [0.51, 0.51, 0.58, 0.88]}, "highest_power_factor_over_relaxation_time_1e10_W_per_m_K2_s": {"300 K": 3.9, "600 K": 12, "900 K": 22}, "doping_at_that_power_factor_per_cm3": {"300 K": 4e+20, "600 K": 4e+20, "900 K": 4e+20}, "seebeck_coefficient_at_that_power_factor_microvolt_per_K": {"300 K": -45, "600 K": -79, "900 K": -110}, "with_a_coefficient_of_at_least_100_microvolt_per_K": {"highest_power_factor_over_relaxation_time_1e10_W_per_m_K2_s": {"300 K": 2.6, "600 K": 11}, "doping_at_that_power_factor_per_cm3": {"300 K": 2e+19, "600 K": 2e+20}, "seebeck_coefficient_at_that_power_factor_microvolt_per_K": {"300 K": -132, "600 K": -101}}, "gap_of_these_bands_eV": 3.12}, "ground_state": {"method": "r²SCAN+rVV10", "program": "dft", "energy_above_hull_meV_per_atom": 11, "magnetic_order": "none"}, "notes_on_the_results": {"notes": ["The bands are r²SCAN's, corrected by a fit to HSE06's own levels at 37 k-points. Near the edges the fit misses a point that is left out of it by about 3 meV, on average.", "The bands have a gap of 3.12 eV, against a gap of 2.50 eV in r²SCAN with spin–orbit coupling.", "Within 0.3 eV of their bottom, the conduction bands have minima at the zone-boundary point k = (0, 1, 0) (one valley) and at a point near k = (0.54, 0.01, 0) (2 valleys, 0.27 eV higher). Here k is in the reciprocal axes of the conventional cell. Valleys with a barrier of under 15 meV between them count as one. Where two bands cross, the interpolation can make the crossing look like a valley.", "The sums count the calculated bands' states within 1.2 eV of the band edges, with BoltzTraP2's limit on the Fermi function's argument (fd._FD_XMAX) set to 60. For the second set, our script finds the mean squared velocity at each energy in bins of 0.005 meV, on up to eight randomly shifted k-meshes.", "BoltzTraP2 interpolated the bands from 320 k-points that symmetry leaves distinct, and misses further points near the edges by about 1 meV. The crystal's lattice planes lie up to 11.2 Å apart, so each k-point near a band edge was put on a line of 12 across the zone, at right angles to those planes. As a check, the sums were repeated with lines of half as many, and with a Fourier series that is smoother from one line to the next, each time with other random shifts. That changes the given tables of Seebeck coefficients and conductivities by 5% or less, with a coefficient's size taken as at least 86 μV/K and at most 500.", "The highest power factor is sought among the dopings of 10¹⁷ to 10²¹ per cm³ that give the coefficient the carriers' own sign, and leave the Fermi level within 0.5 eV of the gap. At 300 and 600 K its coefficient is under 100 μV/K in size, so the carriers' own conduction of heat would leave a poor thermoelectric."]}, "run_times": {"this_property": ["r²SCAN single point, 2 runs (14 atoms): 13 s (24 k-points) and 26 s (108 k-points) on 4 vCPUs (AMD EPYC).", "r²SCAN single point with band energies (14 atoms, 24 k-points, bands at 50 k-points): 12 s on 16 vCPUs (AMD EPYC).", "r²SCAN single point with band energies (14 atoms, 24 k-points, bands at 8 k-points): 14 s on 4 vCPUs (AMD EPYC).", "r²SCAN+SOC single point with band energies, 5 runs (14 atoms, 24 k-points): from 18 s (bands at 7 k-points) to 87 s (bands at 68 k-points) on 16 vCPUs (AMD EPYC), summing to 3.5 min.", "Gaussian-process model of a hybrid's correction to the bands, 3 runs: 1 s each on 4 vCPUs (Intel Xeon), summing to 3 s.", "HSE06+SOC single point with band energies, 4 runs (14 atoms, 16 k-points, light settings): from 46 s (bands at 6 k-points) to 1.9 min (bands at 9 k-points) on 32 vCPUs, summing to 5.0 min.", "r²SCAN+SOC single point with band energies, 2 runs (14 atoms, 24 k-points, bands at 87 k-points): 58 to 89 s each on 16 vCPUs (Intel Xeon).", "BoltzTraP2, band interpolation and Boltzmann transport, 3 runs (14 atoms, 11 bands): from 13 s to 18 s (both of those: 320 irreducible k-points) on 4 vCPUs (AMD EPYC), summing to 47 s.", "BoltzTraP2, band interpolation and search for valleys (14 atoms, 11 bands, 152 irreducible k-points): 2 s on 4 vCPUs (AMD EPYC).", "Together these used 4.4 vCPU-hours."]}}